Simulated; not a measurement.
{"formula": "C6H6N4O3Pb", "space_group": "P-1", "property": "point defect", "of": {"defect": "N vacancy", "site": ["N", "2i", 0.3157, 0.6284, 0.9093]}, "method": {"name": "DD-RSH-CAM supercell at one k-point, with the atoms held where r²SCAN+rVV10 left them after a search in PBEsol, and corrected for its size", "program": "VASP 6.6.1, with our DFT code for the band gap and the permittivities, and pydefect 0.10.1 for the correction", "known_error": "Seven anion vacancies' levels were 0.2 eV from measured ones on average."}, "notes": ["Charges from +3 to −1 were calculated, in a supercell of 120 atoms whose images lie 10.6 Å apart. There, at one mean-value k-point, away from Γ, VASP relaxed 16 defect structures with PBEsol, and then, with r²SCAN+rVV10, the best at each charge that the defect held. A relaxation stops, often at its first step in the second functional, once it is predicted to gain under 4 meV more in the first or 8 meV in the second, and that gain is counted. One that runs out of steps may have up to 50 meV left. The size correction (after Kumagai and Oba) uses a static permittivity of 6.1 to 11.1 by axis. Of three sites it is on the one that is lowest at a charge of +1, by 0.01 and 4.62 eV in PBEsol. Its other charges were started only there, and on another site its levels may differ. Of the four sites that N has, only three were calculated.", "VASP then ran DD-RSH-CAM on three of the defect's structures and on the perfect cell, with the atoms held. Those are the states that were stable in r²SCAN or might become so, and the hybrid hasn't tested any other charge. The valence-band top is the perfect cell's highest level, moved by r²SCAN's step from its k-point to the true top, and the gap of 5.0 eV is DD-RSH-CAM's by our DFT code. These values leave out spin–orbit coupling, which hardly changes the ground state's gap. DD-RSH-CAM's share of exact exchange falls from 100% at short range to 29% at long range, which is the inverse of the crystal's electronic permittivity, and is half way between at 0.4 Å.", "In our tests on nine oxides of Zn, Cd or main-group metals, DD-RSH-CAM's gap was always wider than the measured one, by 0.7 eV on average. So this gap may be too wide, and levels may lie nearer one edge or both than is given.", "The remaining notes are on the crystal's structure and ground state.", "r²SCAN makes azides too stable beside N₂. So an azide can seem stable though the real one would release energy by giving off N₂.", "The gap in r²SCAN+rVV10 is typically 20 to 30% too narrow, by our tests."], "caution": "Some of these results are doubtful; see the notes after them.", "structure": {"cell": {"a": 6.864, "b": 7.92, "c": 8.559, "alpha": 87.19, "beta": 70.17, "gamma": 69.75}, "sites": [["Pb", "2i", 0.0627, 0.4114, 0.2236], ["C", "2i", 0.1636, 0.9075, 0.6363], ["C", "2i", 0.1626, 0.2216, 0.6051], ["C", "2i", 0.2291, 0.0339, 0.5339], ["C", "2i", 0.3257, 0.6893, 0.4183], ["C", "2i", 0.3478, 0.9822, 0.3655], ["C", "2i", 0.3972, 0.807, 0.3069], ["O", "2i", 0.0701, 0.2532, 0.7622], ["O", "2i", 0.1926, 0.343, 0.51], ["O", "2i", 0.2069, 0.1053, 0.017], ["N", "2i", 0.2088, 0.7389, 0.58], ["N", "2i", 0.21, 0.5351, 0.9174], ["N", "2i", 0.3157, 0.6284, 0.9093], ["N", "2i", 0.4226, 0.7165, 0.9025], ["H", "2i", 0.0662, 0.9442, 0.7672], ["H", "2i", 0.1612, 0.1453, 0.9207], ["H", "2i", 0.2842, 0.9754, -0.0049], ["H", "2i", 0.3615, 0.5504, 0.379], ["H", "2i", 0.4036, 0.0774, 0.283], ["H", "2i", 0.4917, 0.7609, 0.1775]], "relaxed_in": "r²SCAN+rVV10", "starting_structure": "a measured one from the Crystallography Open Database"}, "values": {"host_band_gap_eV": 5.04, "stable_charges": null, "transition_levels": [{"charges": "+1/0", "above_valence_band_eV": null, "below_conduction_band_eV": null}]}, "ground_state": {"method": "r²SCAN+rVV10", "program": "our DFT code", "energy_above_hull_meV_per_atom": 235, "magnetic_order": "none"}, "notes_on_the_results": {"notes": ["A charge of +3 isn't counted, since its last carriers are probably the band's own, which only so small a cell holds near the defect.", "As the Fermi level rises through the gap, the defect's charge seems to go from +3 to +1, then 0. (+3/+1) isn't settled: at a charge of +2, its electron might trap itself in so polar a crystal, and no distortion that would trap it was calculated. Whatever that state's energy, the charges +3 and +1 cross 0.42 eV above the valence-band top and 4.62 eV below the conduction-band bottom. The charge of +1 may not be stable at all, since the state at a charge of +2 may lie lower. (+1/0) isn't settled, and came out 4.38 eV above the valence-band top and 0.66 eV below the conduction-band bottom. No negative state was found to be stable in the gap (but no starting structure put a second electron into the first one's distortion).", "Counting from the valence-band top, the study from r²SCAN+rVV10's energies, in HSE06's gap of 3.6 eV, has (+1/0) at 2.51 eV. That puts (+1/0) 1.08 eV below HSE06's conduction-band bottom. That study's energy at a charge of 0 isn't plain r²SCAN's, whose self-interaction tends to spread a carrier. The trapped electron's energy is taken from its orbital, as calculated in the same structure without that carrier.", "At a charge of +1, its 2 nearest N (at first 1.17 Å away) move by 0.3 to 0.9 Å inwards, and two N have formed a bond of 1.11 Å. At a charge of 0, with one unpaired electron and 54% of the atoms' spin on one N, its 2 nearest N (at first 1.17 Å away) move by 0.4 to 0.8 Å inwards, and two N have formed a bond of 1.17 Å. At a charge of +3, its 2 nearest N (at first 1.17 Å away) move by 0.3 to 0.9 Å inwards, and two N have formed a bond of 1.11 Å.", "At a charge of +3, DD-RSH-CAM leaves a force of 1.6 eV/Å, net of any in the perfect cell, on an atom, so that state might gain up to some tenths of an eV by relaxing. With self-interaction taken out, the study in r²SCAN traps an electron 1.08 eV from the conduction-band bottom, at a charge of 0. Methods can differ by half an eV or more on such a carrier, even on one structure."]}, "run_times": {"this_property": ["Our DFT code, r²SCAN DFPT permittivity and Born charges with their ground state (40 atoms, 48 k-points, further k-points of its own for the field's response): 56 s on 16 vCPUs (Intel Xeon).", "Our DFT code, RPA@r²SCAN dielectric matrix at one q-point with its ground state (40 atoms, 2 k-points, 1,708 empty bands, 150 eV screening cutoff): 29 s on 16 vCPUs (AMD EPYC).", "Our DFT code, DD-RSH-CAM single point (40 atoms, 36 k-points): 2.3 min on 32 vCPUs (Intel Xeon).", "Our DFT code, DD-RSH-CAM's screened stand-in single point with band energies (40 atoms, 36 k-points, bands at 3 k-points): 3.9 min on 32 vCPUs (Intel Xeon).", "Our DFT code, r²SCAN single point, 2 runs (40 atoms): 8 s (36 k-points) and 19 s (120 k-points) on 16 vCPUs (AMD EPYC).", "Our DFT code, r²SCAN single point with band energies, 4 runs (40 atoms): from 12 s (36 k-points, bands at 30 k-points) to 23 s (60 k-points, bands at 4 k-points) on 16 vCPUs (AMD EPYC), summing to 77 s.", "Our DFT code, HSE06 single point with band energies (40 atoms, 36 k-points, bands at 3 k-points): 2.5 min on 32 vCPUs (Intel Xeon).", "Our DFT code, r²SCAN DFPT Γ-point phonons, permittivity and Born charges with their ground state (40 atoms, 48 k-points, further k-points of its own for the field's response): 4.3 min on 16 vCPUs (Intel Xeon).", "pydefect, finite-size charge corrections, 28 runs: 2 to 5 s each on 4 vCPUs, summing to 78 s.", "Its runs, timed or not, include those on the perfect crystal, and the semilocal search for the defect's structures."]}}